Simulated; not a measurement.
{"formula": "TlBiS2", "space_group": "R-3m", "property": "relaxed structure and ground state", "method": {"name": "BLYP", "program": "dft", "in_general": "The crystal is relaxed with density functional theory in a plane-wave PAW code, using BLYP, a GGA functional, with spin. DFT starts from a learned potential's guess (PET-MAD or PET-OMat) where that lies near the starting structure, and from the starting structure too where the guess goes far. A few collinear magnetic orders are tried wherever a moment survives, and the relaxation keeps the starting symmetry unless such an order lowers it. All this is at 0 K, for perfectly ordered crystals, without zero-point energy, spin–orbit coupling, a Hubbard U or long-range dispersion forces.", "caveats": ["Spin–orbit coupling, which is left out, may narrow or close this gap. In our tests on 266 insulators with bismuth, pooled over methods from PBE and r²SCAN to hybrids and G₀W₀, it took 0.45 eV off the gap in the median, and up to 1.7."]}, "values": {"volume_Å3_per_atom": 29.95, "density_g_per_cm3": 6.62, "formation_energy_eV_per_atom": -0.44, "band_gap_eV": 0.7, "least_direct_gap_eV": 0.7, "magnetic_order": "none"}, "structure": {"cell": {"a": 4.259, "c": 22.881}, "sites": [["Tl", "3a", 0, 0, 0], ["Bi", "3b", 0, 0, 0.5], ["S", "6c", 0, 0, 0.2357]], "relaxed_in": "BLYP", "starting_structure": "a measured one from the Crystallography Open Database", "before_relaxation": {"space_group": "R-3m", "cell": {"a": 4.104, "c": 21.872}, "sites": [["Tl", "3a", 0, 0, 0], ["Bi", "3b", 0, 0, 0.5], ["S", "6c", 0, 0, 0.2376]]}}, "measured": ["Measured at 295 K: a = 4.104 Å and c = 21.872 Å (Teske and Bensch, Acta Crystallographica E, 2006; COD 2209681). The relaxed volume is 12.7% larger. In the measured cell, the relaxed fractional coordinates put every atom within 0.05 Å of its measured place."], "notes_on_the_results": {"notes": ["Relaxed TlBiS₂: space group R-3m, 4 atoms in the primitive cell, 29.95 Å³ per atom, 6.62 g/cm³", "Neighbours: Tl has 6 S at 3.32 Å [TlS₆ octahedron, angles 80 to 100°]. Bi has 6 S at 2.92 Å [BiS₆ octahedron, angles 86 to 94°]. S has 3 Bi at 2.92 Å and 3 Tl at 3.32 Å.", "Formation energy: −0.440 eV per atom, from hcp Tl (space group P6_3/mmc), rhombohedral Bi (space group R-3m) and orthorhombic S₈ (space group Fddd).", "Magnetism: no moments survive from a start with parallel spins.", "Band gap (BLYP): 0.70 eV, direct, at Γ. Spin–orbit coupling, which is left out, may narrow or close this gap. In our tests on 266 insulators with bismuth, pooled over methods from PBE and r²SCAN to hybrids and G₀W₀, it took 0.45 eV off the gap in the median, and up to 1.7."]}, "run_times": {"this_calculation": ["BLYP single point (4 atoms, 100 k-points, spin-polarised): 3 s on 4 vCPUs (AMD EPYC).", "BLYP relaxation, 2 runs (4 atoms): 4 s (196 k-points, 6 steps) and 5 s (392 k-points, 4 steps) on 4 vCPUs (AMD EPYC).", "BLYP single point with band energies, 2 runs (4 atoms, 242 k-points): 3 s (bands at 3 k-points) and 5 s (bands at 150 k-points) on 4 vCPUs (AMD EPYC).", "Together these used 80 vCPU-seconds."]}}